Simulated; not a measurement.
{"formula": "SrCaYBiO6", "space_group": "P-1", "property": "Seebeck coefficient against doping and temperature", "of": {"carriers": "electrons"}, "method": {"name": "Boltzmann equation at a constant relaxation time, on r²SCAN's bands with spin–orbit coupling", "program": "The DFT code and BoltzTraP2 26.3.1", "known_error": "In our only tests with gaps over 1 eV in r²SCAN, on three oxides and TiCoSb, whose gaps reach 2.2 eV, it fell short of all 14 measured coefficients, typically by a third. Our checks add no k-points between the lines that a note describes, so a value can occasionally be off by several times what they show, above all where many bands cross near an edge, as in a supercell."}, "notes": ["Each mass is that of one parabolic band with as many electrons and the same conductivity or Seebeck coefficient.", "The values without an axis are for grains of all orientations side by side. In so low a symmetry the axes are the conductivity's principal ones, which are found anew at each doping and temperature.", "While one sign of carrier conducts, the coefficient depends on how the relaxation time changes with energy, and not on its length. The second set of values has scattering in proportion to the density of states, which in doped crystals missed measurements by more, nearly always falling short, and sometimes had the wrong sign.", "Doping only moves the Fermi level in the static crystal's bands, which is crude at 10²¹ per cm³. Phonon drag and polarons are left out, and whether the crystal can be so doped or so heated isn't calculated.", "The remaining notes are on the crystal's structure and ground state.", "The gap in r²SCAN is typically 20 to 30% too narrow, by our tests."], "caution": "The crystal's structure or ground state is in some doubt; see the notes after the results.", "values": {"net_doping_per_cm3": [1e+18, 1e+19, 1e+20, 1e+21], "seebeck_coefficient_microvolt_per_K": {"300 K": [-472, -281, -133, -54], "600 K": [-607, -411, -231, -100], "900 K": [-683, -486, -295, -133]}, "seebeck_coefficient_with_scattering_by_density_of_states_microvolt_per_K": {"300 K": [-396, -204, -58, -11], "600 K": [-502, -306, -130, -29], "900 K": [-574, -377, -190, -53]}, "seebeck_coefficient_by_axis_microvolt_per_K": {"best conducting": {"300 K": [-470, -279, -131, -54], "600 K": [-604, -408, -228, -102], "900 K": [-680, -482, -291, -137]}, "second": {"300 K": [-470, -279, -130, -55], "600 K": [-605, -409, -230, -97], "900 K": [-684, -486, -296, -128]}, "third": {"300 K": [-477, -286, -139, -53], "600 K": [-614, -418, -236, -99], "900 K": [-687, -490, -298, -133]}}, "conductivity_over_relaxation_time_1e18_per_ohm_m_s": {"300 K": [0.039, 0.38, 3.6, 29], "600 K": [0.034, 0.34, 3.3, 27], "900 K": [0.03, 0.3, 2.9, 24]}, "conductivity_over_relaxation_time_by_axis_1e18_per_ohm_m_s": {"best conducting": {"300 K": [0.043, 0.42, 3.9, 30], "600 K": [0.037, 0.37, 3.5, 28], "900 K": [0.032, 0.32, 3.1, 26]}, "second": {"300 K": [0.042, 0.41, 3.8, 30], "600 K": [0.036, 0.36, 3.5, 28], "900 K": [0.032, 0.31, 3.1, 25]}, "third": {"300 K": [0.031, 0.31, 3.1, 26], "600 K": [0.029, 0.29, 2.9, 24], "900 K": [0.026, 0.26, 2.6, 22]}}, "fermi_level_above_the_conduction_band_bottom_eV": {"300 K": [-0.07, -0.01, 0.08, 0.26], "600 K": [-0.21, -0.09, 0.04, 0.25], "900 K": [-0.39, -0.21, -0.03, 0.21]}, "conductivity_mass_in_electron_masses": {"300 K": [0.73, 0.74, 0.78, 0.98], "600 K": [0.82, 0.82, 0.85, 1.0], "900 K": [0.94, 0.95, 0.97, 1.2]}, "seebeck_mass_in_electron_masses": {"300 K": [0.85, 0.87, 1.1, 1.8], "600 K": [1.2, 1.2, 1.3, 1.8], "900 K": [1.5, 1.5, 1.5, 1.7]}, "highest_power_factor_over_relaxation_time_1e10_W_per_m_K2_s": {"300 K": 8.6, "600 K": 27, "900 K": 43}, "doping_at_that_power_factor_per_cm3": {"300 K": 8e+20, "600 K": 8e+20, "900 K": 8e+20}, "seebeck_coefficient_at_that_power_factor_microvolt_per_K": {"300 K": -61, "600 K": -112, "900 K": -147}, "with_a_coefficient_of_at_least_100_microvolt_per_K": {"highest_power_factor_over_relaxation_time_1e10_W_per_m_K2_s": {"300 K": 7.5}, "doping_at_that_power_factor_per_cm3": {"300 K": 2e+20}, "seebeck_coefficient_at_that_power_factor_microvolt_per_K": {"300 K": -101}}, "gap_of_these_bands_eV": 2.79}, "structure": {"cell": {"a": 5.788, "b": 5.964, "c": 8.309, "alpha": 90.01, "beta": 89.86, "gamma": 89.89}, "sites": [["Sr", "2i", 0.0106, 0.5501, 0.2491], ["Ca", "2i", 0.4864, 0.0485, 0.2502], ["Y", "1a", 0, 0, 0], ["Y", "1h", 0.5, 0.5, 0.5], ["Bi", "1b", 0, 0, 0.5], ["Bi", "1e", 0.5, 0.5, 0], ["O", "2i", 0.1164, 0.0294, 0.7406], ["O", "2i", 0.1903, 0.2895, 0.4474], ["O", "2i", 0.2052, 0.3071, 0.045], ["O", "2i", 0.294, 0.8091, 0.4384], ["O", "2i", 0.3154, 0.7948, 0.063], ["O", "2i", 0.4062, 0.5585, 0.7589]], "relaxed_in": "r²SCAN", "starting_structure": "a calculated one from the Materials Project"}, "ground_state": {"method": "r²SCAN", "program": "dft", "energy_above_hull_meV_per_atom": 3, "magnetic_order": "none"}, "notes_on_the_results": {"notes": ["The bands have a gap of 2.79 eV, against a gap of 2.75 eV without spin–orbit coupling.", "Within 0.3 eV of their bottom, the conduction bands have minima at Γ (one valley), at the zone-boundary point k = (0.5, 0.5, 0) (one valley, 0.07 eV higher), at the zone-boundary point k = (0.5, 0.5, 0) (one valley, 0.14 eV higher) and at Γ (one valley, 0.22 eV higher). Here k is in the reciprocal axes of the conventional cell. Valleys with a barrier of under 15 meV between them count as one. Where two bands cross, the interpolation can make the crossing look like a valley.", "The sums count the calculated bands' states within 1.2 eV of the band edges, with BoltzTraP2's limit on the Fermi function's argument (fd._FD_XMAX) set to 60. For the second set, our script finds the mean squared velocity at each energy in bins of 0.005 meV, on up to eight randomly shifted k-meshes.", "BoltzTraP2 interpolated the bands from 1,844 k-points that symmetry leaves distinct, and misses further points near the edges by about 1 meV. The crystal's lattice planes lie up to 8.3 Å apart, so each k-point near a band edge was put on a line of 16 across the zone, at right angles to those planes. As a check, the sums were repeated with lines of half as many, and with a Fourier series that is smoother from one line to the next, each time with other random shifts. That changes the given tables of Seebeck coefficients and conductivities by 1% or less, with a coefficient's size taken as at least 86 μV/K and at most 500.", "The highest power factor is sought among the dopings of 10¹⁷ to 10²¹ per cm³ that give the coefficient the carriers' own sign, and leave the Fermi level within 0.5 eV of the gap. At 300 K its coefficient is under 100 μV/K in size, so the carriers' own conduction of heat would leave a poor thermoelectric.", "The remaining notes are on the crystal's structure and ground state.", "Learned potentials relaxed some other structures of this formula and put them higher, and DFT didn't calculate them, so one may still be lower."]}, "run_times": {"this_property": ["r²SCAN+SOC single point with band energies, 10 runs (20 atoms, 36 k-points): from 48 s (bands at 71 k-points) to 5.3 min (bands at 223 k-points) on 16 vCPUs, summing to 21 min.", "r²SCAN+SOC single point with band energies (20 atoms, 36 k-points, bands at 7 k-points): 57 s on 4 vCPUs (Intel Xeon Platinum 8488C).", "BoltzTraP2, band interpolation and Boltzmann transport, 3 runs (20 atoms, 22 bands): from 25 s (924 irreducible k-points) to 50 s (1,844 irreducible k-points) on 4 vCPUs (AMD EPYC), summing to 1.7 min.", "BoltzTraP2, band interpolation and search for valleys (20 atoms, 22 bands, 286 irreducible k-points): 6 s on 4 vCPUs (Intel Xeon).", "Together these used 5.8 vCPU-hours."]}}